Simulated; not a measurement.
{"formula": "CuZnP2O7", "space_group": "P-1", "property": "magnetic ground state among collinear orders", "method": {"name": "r²SCAN", "program": "dft", "known_error": "On insulators without a U in our tests, it told rightly whether a magnet has a net moment or is an antiferromagnet in 124 of 135, missed measured ordered moments by 0.4 μB on average, and gave an order to 9 of 22 that really have none. Its competing phases and elements may have used any of our builds. Put on one zero, their energies agreed within 0.13 meV per atom in nine of ten, but about one magnetic run in fifty ended in another state."}, "notes": ["The moments are spins alone, and a site's is that within a sphere whose radius is about 0.4 of its atom's shortest bond.", "A label such as O1 counts that element's sites, in the structure's order."], "caution": "Some of these results are doubtful; see the notes after them.", "structure": {"cell": {"a": 6.08, "b": 6.279, "c": 7.112, "alpha": 69.68, "beta": 75.96, "gamma": 80.83}, "sites": [["Cu", "2i", 0.1617, 0.0939, 0.2763], ["Zn", "2i", 0.4403, 0.285, 0.6986], ["P", "2i", 0.1002, 0.6388, 0.174], ["P", "2i", 0.3418, 0.7895, 0.7355], ["O", "2i", 0.1027, 0.3943, 0.3093], ["O", "2i", 0.1311, 0.248, 0.8659], ["O", "2i", 0.1528, 0.9486, 0.6451], ["O", "2i", 0.2352, 0.7849, 0.2344], ["O", "2i", 0.25, 0.6225, 0.9557], ["O", "2i", 0.4561, 0.6301, 0.6138], ["O", "2i", 0.4888, 0.0663, 0.2445]], "relaxed_in": "r²SCAN", "starting_structure": "a calculated one from the Alexandria database"}, "values": {"magnetic_order": "antiferromagnetic", "kind_of_order_is_decided_in_this_method": true, "net_moment_μB_per_formula_unit": 0.0, "site_moments_μB": {"Cu": [0.72, -0.72], "O1": [0.04, -0.04], "O3": [0.05, -0.05], "O4": [0.04, -0.04], "O7": [0.04, -0.04]}, "list_of_orders": [{"order": "the ground state's order (spins opposed in all of the Cu–Cu pairs at 3.24 Å, none at 5.25 Å, all at 5.33 Å and none at 5.65 Å)", "energy_meV_per_magnetic_atom": -6.0}, {"order": "spins opposed in all of the Cu–Cu pairs at 3.24 Å, all at 5.25 Å, none at 5.33 Å and all at 5.65 Å", "energy_meV_per_magnetic_atom": -5.8}, {"order": "spins opposed in none of the Cu–Cu pairs at 3.24 Å, none at 5.25 Å, all at 5.33 Å and none at 5.65 Å", "energy_meV_per_magnetic_atom": -5.8}, {"order": "spins opposed in none of the Cu–Cu pairs at 3.24 Å, all at 5.25 Å, none at 5.33 Å and all at 5.65 Å", "energy_meV_per_magnetic_atom": -5.5}, {"order": "parallel spins", "energy_meV_per_magnetic_atom": 0}]}, "ground_state": {"method": "r²SCAN", "program": "dft", "energy_above_hull_meV_per_atom": 10}, "notes_on_the_results": {"notes": ["By their coarse meshes of k-points, the list's energies can be several meV off.", "The crystal lies 10 meV per atom above another structure of this formula, one from the Materials Project in space group P-1 too but with its atoms arranged differently.", "Spins are opposed in all of the Cu–Cu pairs at 3.24 Å. The spins form alternating (−1 1 2) layers, 2.6 Å apart.", "This is the lowest state found from 17 collinear starts. The list's distances and energies, per Cu, are from rougher runs with fewer k-points, on the structure relaxed from parallel spins. With the full k-points, and relaxed only where that promised a gain, this state lies 6.0 meV per Cu below parallel spins. Relaxing this order promised next to no gain, so its structure is the one to which the parallel start relaxed. The list leaves out further states, from −4.3 up.", "Without a U, the gap in r²SCAN of a compound with moments on an open d shell can be several times too narrow."]}}